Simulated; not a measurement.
{"formula": "Pb(OH)Cl", "space_group": "Pnma", "property": "surface energy and band edges", "of": {"face": "(1 0 1)", "termination": "Cl, with H at 0.33 Å beneath it as cut"}, "method": {"name": "r²SCAN on a slab, with HSE06 for the band edges that are marked so", "program": "dft", "known_error": "In our tests on ten faces, ionisation energies were on average 0.4 eV off in HSE06 and 0.8 in r²SCAN, and up to 1.1 and 1.7 too low (MgO), and seven faces' affinities 0.3 and 0.4 eV off on average, and up to 0.9 and 1.2; the surface energy is untested."}, "notes": ["The band edges are the crystal's own, and leave out the face's states in the gap.", "The cut breaks 4.1 Pb–Cl (3.05 Å) bonds per nm², besides 8.2 H–Cl (2.66 Å) contacts, for the two new faces together.", "The slab is bare and stoichiometric. A learned potential (PET-OMat) chose its cut and starting positions, from which r²SCAN relaxed it, with its middle held. A reconstruction may have been missed.", "The remaining notes are on the crystal's structure and ground state.", "The gap in r²SCAN is typically 20 to 30% too narrow, by our tests.", "With spin–orbit coupling a gap in r²SCAN is usually too narrow, so it needn't be nearer the real one than the gap without."], "values": {"surface_energy_J_per_m2": 0.19, "ionisation_energy_eV": 6.29, "electron_affinity_eV": 2.44, "ionisation_energy_hse06_eV": 6.7, "electron_affinity_hse06_eV": 2.27, "gap_at_face_eV": 3.62, "empty_surface_states_below_conduction_bottom_eV": 0.23, "tensile_surface_stress_averaged_over_directions_N_per_m": 0.4, "outer_atoms_move_out_from_slab_middle_A": {"Cl": -0.17}}, "structure": {"cell": {"a": 7.146, "b": 4.05, "c": 9.735}, "sites": [["Pb", "4c", 0.2056, 0.25, 0.0846], ["O", "4c", 0.3746, 0.25, 0.4594], ["H", "4c", 0.291, 0.25, 0.3814], ["Cl", "4c", 0.4371, 0.25, 0.8219]], "relaxed_in": "r²SCAN", "starting_structure": "a measured one from the Crystallography Open Database", "slab": {"atoms": 48, "thickness_A": 17.3, "surface_cell": {"a": 4.05, "b": 12.08, "gamma": 90.0}}}, "ground_state": {"method": "r²SCAN", "program": "dft", "energy_above_hull_meV_per_atom": 0, "magnetic_order": "none"}, "notes_on_the_results": {"notes": ["The values leave out spin–orbit coupling, which takes the crystal's gap from 3.85 to 3.52 eV, and can move both band edges."]}, "run_times": {"this_property": ["The learned potential PET-OMat, first guess at the structure, which DFT may not use (16 atoms): 11 s on 4 vCPUs (AMD EPYC).", "The learned potential PET-OMat, screening and relaxations of candidate slabs, 3 runs (at most 128 atoms): from 77 s (1 face) to 7.3 min (13 faces) on 16 vCPUs (AMD EPYC), summing to 10 min.", "r²SCAN relaxation in a fixed cell, 6 runs (cell with vacuum): from 26 s (32 atoms, 8 k-points, 7 steps) to 44 s (48 atoms, 8 k-points, 6 steps) on 16 vCPUs, summing to 3.3 min.", "r²SCAN single point, 9 runs: from 6 s (16 atoms, 45 k-points) to 31 s (32 atoms, 15 k-points, cell with vacuum) on 4 vCPUs (Intel Xeon), summing to 2.5 min.", "r²SCAN single point, 3 runs (48 atoms, cell with vacuum): from 21 s (15 k-points) to 24 s (10 k-points) on 16 vCPUs (Intel Xeon), summing to 68 s.", "r²SCAN single point with band energies, 3 runs (48 atoms, cell with vacuum): from 37 s (10 k-points, bands at 21 k-points) to 90 s (15 k-points, bands at 21 k-points) on 16 vCPUs, summing to 2.8 min.", "r²SCAN single point with band energies, 2 runs (16 atoms, bands at 1 k-point): 6 s (30 k-points) and 6 s (45 k-points) on 4 vCPUs (Intel Xeon).", "HSE06 single point with band energies (16 atoms, 30 k-points, bands at 2 k-points): 18 s on 16 vCPUs (Intel Xeon).", "HSE06 single point, 3 runs (32 atoms, cell with vacuum): from 44 s (3 k-points) to 62 s (6 k-points) on 16 vCPUs (Intel Xeon), summing to 2.6 min.", "Together these used 5.6 vCPU-hours.", "These runs were for 3 cuts of its faces together."]}}